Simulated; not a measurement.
{"series": "Capture at the levels of Al_Si–N_O in α-quartz SiO₂", "what_changes": "the charge", "about": "These values are gathered from the members' own records, and the series may have further members that aren't given here. A pair of members is compared in the methods that have both. The methods disagree on it if two put it in opposite orders, each by more than any stated margin, and it's otherwise too close to tell if one is within that margin. Signs are counted likewise. A percentage is null where the mean size is within the margin. Agreement between methods doesn't show that they're right.", "quantities": [{"quantity": "the level above the valence band, in eV", "methods_and_checks": ["DFT, in supercells of 120 to 224 sites, with the screened hybrid HSE06, r²SCAN with 1/ε∞ of exact exchange (DD-r²SCAN), the middle-range hybrid HISS and plain r²SCAN. Each has its own band edges and its own curves, along the line between the two charges' minima. A small v is a vacancy. HSE06's levels passed their lab check, missing 55 measured ones, mostly in Si, Ge and GaN, by 0.13 eV on average (10% of the gap), while HISS's and r²SCAN's failed it. HSE06's differences within a host missed by 0.14 eV, nearly their own mean size, its only three in oxides were about 0.4 eV too shallow, and no gate oxide or silicon nitride was checked."], "members": [{"member": "(+2/+1)", "note": "Its own record has further notes. In Al_Si–N_O(+2), Al has left its site. In Al_Si–N_O(+1), Al has left its site. It's outside the gap in r²SCAN. The search for starts, in HSE06 or r²SCAN, met a state well under its own lowest Al_Si–N_O(+2), at this charge or another, in which the host had rearranged further or another defect had formed. That state wasn't taken as a start.", "HSE06": 0.63, "DD-r²SCAN": 2.1, "HISS": 1.13, "r²SCAN": -0.27}, {"member": "(+1/0)", "note": "Its own record has further notes. In Al_Si–N_O(+1), Al has left its site.", "HSE06": 1.57, "DD-r²SCAN": 2.7, "HISS": 2.06, "r²SCAN": 0.52}, {"member": "(0/-1)", "note": "Its own record has further notes.", "HSE06": 3.1, "DD-r²SCAN": 4.94, "HISS": 3.84, "r²SCAN": 2.24}, {"member": "(-1/-2)", "note": "Its own record has further notes."}]}, {"quantity": "the mean of the two charges' relaxation energies, in eV", "methods_and_checks": ["DFT, in supercells of 120 to 224 sites, with the screened hybrid HSE06, r²SCAN with 1/ε∞ of exact exchange (DD-r²SCAN), the middle-range hybrid HISS and plain r²SCAN. Each has its own band edges and its own curves, along the line between the two charges' minima. A small v is a vacancy. These missed their lab check: 20 in HSE06, mostly in GaN, were too large by 0.17 eV on average (53% of their mean), as an offset and not a factor, though changes within a host were good to 28%."], "members": [{"member": "(+2/+1)", "note": "Its own record has further notes. In Al_Si–N_O(+2), Al has left its site. In Al_Si–N_O(+1), Al has left its site.", "HSE06": 2.41, "DD-r²SCAN": 2.75, "HISS": 2.66, "r²SCAN": 2.02}, {"member": "(+1/0)", "note": "Its own record has further notes. In Al_Si–N_O(+1), Al has left its site. HSE06's, HISS's and r²SCAN's rest on an extended curve.", "HSE06": 4.55, "DD-r²SCAN": 4.72, "HISS": 5.13}, {"member": "(0/-1)", "note": "Its own record has further notes.", "HSE06": 1.52, "DD-r²SCAN": 1.64, "HISS": 1.63, "r²SCAN": 1.36}, {"member": "(-1/-2)", "note": "Its own record has further notes."}]}, {"quantity": "the classical barrier to capturing an electron, in eV, where the level is in the gap and the curves give one under 2.5", "methods_and_checks": ["DFT, in supercells of 120 to 224 sites, with the screened hybrid HSE06, r²SCAN with 1/ε∞ of exact exchange (DD-r²SCAN), the middle-range hybrid HISS and plain r²SCAN. Each has its own band edges and its own curves, along the line between the two charges' minima. A small v is a vacancy. These missed their lab check: half of 16 in HSE06 were 0.12 to 2.3 eV where the measured activation energy is under 0.09, so a high one doesn't show that the real capture is slow."], "members": [{"member": "(+2/+1)", "note": "Its own record has further notes. In Al_Si–N_O(+2), Al has left its site. In Al_Si–N_O(+1), Al has left its site. HSE06's is not found, as the level stops moving."}, {"member": "(+1/0)", "note": "Its own record has further notes. In Al_Si–N_O(+1), Al has left its site. HSE06's, DD-r²SCAN's, HISS's and r²SCAN's rest on an extended curve.", "HSE06": 0.03, "DD-r²SCAN": 0.0, "HISS": 0.04, "r²SCAN": 0.02}, {"member": "(0/-1)", "note": "Its own record has further notes. HSE06's, DD-r²SCAN's, HISS's and r²SCAN's rest on an extended curve."}, {"member": "(-1/-2)", "note": "Its own record has further notes."}]}, {"quantity": "the classical barrier to capturing a hole, in eV, where the level is in the gap and the curves give one under 2.5", "methods_and_checks": ["DFT, in supercells of 120 to 224 sites, with the screened hybrid HSE06, r²SCAN with 1/ε∞ of exact exchange (DD-r²SCAN), the middle-range hybrid HISS and plain r²SCAN. Each has its own band edges and its own curves, along the line between the two charges' minima. A small v is a vacancy. These missed their lab check: half of 16 in HSE06 were 0.12 to 2.3 eV where the measured activation energy is under 0.09, so a high one doesn't show that the real capture is slow."], "members": [{"member": "(+2/+1)", "note": "Its own record has further notes. In Al_Si–N_O(+2), Al has left its site. In Al_Si–N_O(+1), Al has left its site.", "DD-r²SCAN": 0.01}, {"member": "(+1/0)", "note": "Its own record has further notes. In Al_Si–N_O(+1), Al has left its site. HSE06's and r²SCAN's rest on an extended curve."}, {"member": "(0/-1)", "note": "Its own record has further notes. HSE06's, DD-r²SCAN's and HISS's rest on an extended curve."}, {"member": "(-1/-2)", "note": "Its own record has further notes. HSE06's is over 2.5."}]}]}